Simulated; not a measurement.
{"material": "amorphous Hf₇₉Al₂₁ oxide", "family": "amorphous high-κ oxides", "design": {"base": "Hf", "second": "Al", "second_percent": 21, "third": null, "third_percent": 0, "fourth": null, "fourth_percent": 0, "nitrogen": 0}, "nominal_atomic_percent": {"Al": 7.25, "Hf": 27.29, "O": 65.46}, "method": "One cell of this glass, which learned potentials quenched from the melt and DFT then relaxed. One cell's values scatter about the glass's. Springs kept the hot anions from pairing. So fast a quench leaves more disorder than a real glass has, and the composition may really crystallise or unmix. VASP then calculated the cells in r²SCAN+rVV10 at one k-point, without spin. A cell counts as relaxed if no force is over 0.15 eV/Å. A learned potential proposes how the ions follow a strain or a field, and directions in which it slides are pinned. That can leave one cell's modulus a fifth too high. The moduli are Voigt's averages, an upper bound. Neighbours are counted within 1.32 times the cation's usual distance to its three nearest anions, and their means are over the cations. The mean bond length averages each kind of bond's median. The formation energy is from the elements' crystals and molecules, whose runs had their own cutoff and k-meshes, with no correction. The electrons' responses are plain r²SCAN's. The spectrum is of independent electrons on a finer mesh, with the empty bands raised by HSE06's shift. Tauc's line is fitted where α is 30,000 to 200,000 per cm, and no gap is given where it ends well below the cells' lowest transitions. The index is at 633 nm, from ε∞ in a finite field, with that spectrum's dispersion.", "check_against_measurements": {"summary": "Against measurements on dense films and bulk glasses of oxides and oxynitrides, this method's mean error, and its root-mean-square error in a change, were: density 1% low and 5% (45 cases); Young's modulus 18% low and 21% (29 cases); index 1% high and 3% (34 cases); dielectric constant κ 3% low and 37% (76 cases); Tauc gap 13% low and 23% (31 cases, and 1 with no value). Over amorphous materials of all sorts, they were 1% high and 2% for 50 bond lengths, and 1% high and 13% for 53 coordination numbers. No formation energy or thermal conductivity was compared.", "properties": {"density": {"bar": "met", "least_change_taken_as_resolved": "12%"}, "Young's modulus": {"bar": "missed, with an error in a change of 21% (23% among films), against a bar of 11% and 64% for predicting no change", "least_change_taken_as_resolved": "26%"}, "refractive index": {"bar": "missed, with an error in a change of 4.1% among films, against a bar of 3.5% and 19% for predicting no change", "least_change_taken_as_resolved": "7%"}, "dielectric constant κ": {"bar": "missed, with an error in a change of 37% (45% among films), against a bar of 15% and 90% for predicting no change", "least_change_taken_as_resolved": "57%"}, "Tauc gap": {"bar": "missed, with an error in a change of 23%, against a bar of 9% and 39% for predicting no change", "least_change_taken_as_resolved": "26%"}, "mean bond length": {"bar": "missed, with an error in a change of 2.7% among films, against a bar of 2% and 22% for predicting no change", "least_change_taken_as_resolved": "4%"}, "mean coordination number": {"bar": "missed, with an error in a change of 13% (15% among films), against a bar of 10% and 69% for predicting no change", "least_change_taken_as_resolved": "17%"}}}, "atoms_in_the_cell": {"Al": 8, "Hf": 28, "O": 68}, "density_g_per_cm3": 8.352, "youngs_modulus_gpa": 155.314, "mean_coordination": 6.0, "mean_bond_length_angstrom": 2.054, "formation_energy_ev_per_atom": -3.615, "bulk_modulus_gpa": 138.197, "shear_modulus_gpa": 59.159, "failures": [], "structure_from_the_learned_potential": {"cubic_cell_side_angstrom": 10.793, "positions_angstrom": {"Al": [[8.522, 2.953, 1.559], [4.298, 8.366, 8.236], [5.466, 10.711, 6.269], [2.459, 2.521, 1.421], [6.394, 5.643, 4.543], [8.209, 4.278, 9.864], [9.348, 6.826, 9.647], [3.73, 6.448, 5.347]], "Hf": [[0.821, 0.003, 2.332], [7.72, 0.172, 1.876], [2.519, 3.786, 8.889], [10.483, 9.349, 8.236], [10.34, 1.753, 10.109], [5.446, 2.08, 3.477], [10.215, 3.867, 7.54], [5.36, 3.413, 0.018], [3.823, 5.217, 2.478], [8.155, 1.381, 7.518], [7.188, 7.706, 6.856], [8.915, 9.753, 4.932], [9.551, 6.504, 4.569], [5.727, 8.734, 3.47], [3.137, 2.24, 6.277], [2.548, 10.688, 8.715], [7.476, 9.272, 9.703], [8.384, 3.046, 4.633], [1.849, 7.208, 10.45], [1.129, 4.428, 4.97], [2.704, 9.297, 5.823], [4.499, 10.792, 1.141], [6.956, 6.023, 1.394], [2.511, 8.123, 2.966], [9.885, 8.134, 1.736], [10.738, 4.836, 1.748], [0.232, 1.193, 5.632], [6.116, 4.094, 7.06]], "O": [[8.728, 8.286, 0.066], [10.11, 8.361, 3.744], [1.78, 4.102, 1.908], [3.321, 3.028, 10.661], [1.605, 9.135, 7.589], [0.573, 10.766, 9.463], [1.112, 8.838, 1.518], [6.553, 10.192, 0.424], [2.956, 5.031, 4.47], [10.357, 1.724, 7.501], [8.79, 6.407, 2.405], [1.583, 3.919, 6.958], [8.698, 10.645, 8.877], [9.651, 3.813, 0.369], [7.745, 9.488, 3.283], [4.033, 9.119, 2.167], [4.596, 1.313, 5.246], [0.758, 1.688, 1.023], [10.368, 0.445, 3.864], [5.925, 5.088, 2.973], [7.552, 2.013, 2.937], [3.894, 7.492, 6.797], [8.761, 2.684, 9.096], [8.078, 5.124, 4.734], [1.809, 2.463, 4.764], [8.736, 1.451, 0.66], [1.912, 9.875, 3.885], [5.129, 5.34, 5.701], [9.703, 10.17, 1.633], [8.649, 8.062, 8.381], [7.227, 3.875, 0.811], [5.595, 1.765, 1.169], [6.943, 5.859, 7.373], [4.136, 10.036, 7.46], [4.599, 9.51, 5.059], [6.221, 1.188, 7.367], [7.073, 9.764, 6.133], [5.753, 0.087, 2.98], [3.822, 0.128, 10.152], [8.573, 1.091, 5.496], [4.162, 3.656, 7.507], [7.861, 6.0, 10.381], [0.621, 3.276, 9.301], [4.949, 5.234, 0.697], [2.213, 7.542, 4.936], [2.715, 1.785, 8.24], [2.407, 5.648, 9.502], [10.316, 10.114, 6.368], [10.295, 3.129, 5.374], [6.413, 3.815, 9.145], [3.188, 8.421, 9.591], [6.039, 8.415, 8.555], [9.481, 5.223, 8.796], [2.054, 0.468, 6.289], [2.594, 6.626, 1.544], [8.957, 7.908, 5.894], [6.272, 7.754, 1.79], [8.153, 3.368, 6.796], [0.171, 7.696, 9.31], [9.485, 3.613, 2.898], [0.364, 5.731, 3.559], [10.746, 6.521, 0.629], [6.343, 3.17, 4.964], [6.622, 7.389, 4.814], [3.998, 3.167, 2.589], [4.264, 7.025, 3.638], [10.531, 5.513, 6.081], [2.85, 0.852, 1.98]]}}, "structure_relaxed_by_dft": {"cubic_cell_side_angstrom": 10.78, "positions_angstrom": {"Al": [[8.526, 2.954, 1.562], [4.28, 8.35, 8.233], [5.441, 10.701, 6.253], [2.473, 2.518, 1.425], [6.392, 5.616, 4.537], [8.207, 4.279, 9.855], [9.322, 6.832, 9.635], [3.729, 6.432, 5.342]], "Hf": [[0.822, 0.005, 2.323], [7.718, 0.184, 1.869], [2.519, 3.78, 8.879], [10.465, 9.332, 8.216], [10.334, 1.748, 10.086], [5.444, 2.073, 3.468], [10.203, 3.874, 7.528], [5.371, 3.401, 0.013], [3.812, 5.206, 2.47], [8.147, 1.387, 7.519], [7.153, 7.699, 6.842], [8.904, 9.745, 4.916], [9.533, 6.5, 4.571], [5.726, 8.722, 3.472], [3.125, 2.247, 6.274], [2.536, 10.671, 8.706], [7.456, 9.267, 9.683], [8.38, 3.04, 4.628], [1.833, 7.211, 10.445], [1.127, 4.423, 4.958], [2.684, 9.287, 5.812], [4.503, 10.767, 1.14], [6.933, 6.015, 1.393], [2.498, 8.11, 2.964], [9.848, 8.138, 1.745], [10.728, 4.844, 1.748], [0.227, 1.191, 5.624], [6.113, 4.082, 7.052]], "O": [[8.71, 8.283, 0.06], [10.123, 8.351, 3.747], [1.777, 4.091, 1.927], [3.324, 3.036, 10.652], [1.6, 9.113, 7.582], [0.568, 10.751, 9.443], [1.106, 8.836, 1.511], [6.55, 10.191, 0.417], [2.964, 5.003, 4.472], [10.339, 1.726, 7.494], [8.767, 6.403, 2.413], [1.596, 3.908, 6.939], [8.692, 10.637, 8.865], [9.644, 3.82, 0.37], [7.766, 9.446, 3.245], [4.028, 9.106, 2.176], [4.588, 1.311, 5.24], [0.78, 1.687, 1.008], [10.348, 0.445, 3.857], [5.921, 5.062, 2.968], [7.551, 2.017, 2.932], [3.911, 7.474, 6.789], [8.761, 2.688, 9.09], [8.071, 5.108, 4.734], [1.792, 2.452, 4.753], [8.732, 1.457, 0.656], [1.899, 9.862, 3.882], [5.126, 5.321, 5.695], [9.699, 10.172, 1.621], [8.624, 8.058, 8.363], [7.223, 3.866, 0.817], [5.594, 1.759, 1.187], [6.953, 5.849, 7.355], [4.122, 10.016, 7.441], [4.572, 9.495, 5.037], [6.208, 1.177, 7.362], [7.035, 9.749, 6.078], [5.771, 0.078, 2.986], [3.816, 0.143, 10.142], [8.576, 1.085, 5.498], [4.163, 3.641, 7.512], [7.844, 5.997, 10.372], [0.624, 3.274, 9.279], [4.952, 5.223, 0.691], [2.213, 7.52, 4.933], [2.704, 1.782, 8.229], [2.388, 5.644, 9.505], [10.305, 10.099, 6.352], [10.282, 3.132, 5.376], [6.426, 3.81, 9.131], [3.17, 8.434, 9.585], [6.021, 8.412, 8.541], [9.475, 5.23, 8.79], [2.047, 0.468, 6.288], [2.582, 6.611, 1.54], [8.929, 7.906, 5.887], [6.245, 7.75, 1.777], [8.15, 3.361, 6.791], [0.162, 7.689, 9.303], [9.485, 3.613, 2.902], [0.363, 5.734, 3.552], [10.726, 6.535, 0.644], [6.341, 3.158, 4.967], [6.613, 7.36, 4.797], [3.989, 3.156, 2.587], [4.253, 7.002, 3.629], [10.521, 5.511, 6.079], [2.863, 0.85, 1.991]]}}, "run_times": ["melt and quench on the learned potential PET-MAD-S 1.6 (with VASP's single points, to correct its pressure), 5 runs (96 to 104 atoms): 5,261 to 7,841 s each on 4 vCPUs (AMD EPYC).", "r²SCAN+rVV10 relaxation in VASP, 6 runs (96 to 104 atoms): 256 to 1,187 s each on 16 vCPUs (AMD EPYC, Intel Xeon).", "r²SCAN response to a field in VASP, 4 runs (96 to 101 atoms): 725 to 1,864 s each on 16 vCPUs (AMD EPYC, Intel Xeon).", "r²SCAN+rVV10 force constants in VASP, 4 runs (96 to 101 atoms): 453 to 807 s each on 16 vCPUs (AMD EPYC, Intel Xeon).", "r²SCAN+rVV10 elastic constants in VASP, 5 runs (96 to 104 atoms): 769 to 1,351 s each on 16 vCPUs (AMD EPYC, Intel Xeon).", "HSE06 levels in VASP, 4 runs (96 to 101 atoms): 159 to 377 s each on 16 vCPUs (AMD EPYC, Intel Xeon).", "r²SCAN optical spectrum in VASP, 4 runs (96 to 101 atoms): 460 to 666 s each on 16 vCPUs (Intel Xeon).", "melt and quench on the learned potential PET-MAD-S 1.6 (96 atoms): 6,806 s on 4 vCPUs (AMD EPYC).", "r²SCAN+rVV10 elastic constants in VASP, with no result: 979 s on 16 vCPUs (AMD EPYC)."]}